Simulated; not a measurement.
{"formula": "Ba2Zn4AlGe3", "space_group": "P-4m2", "property": "plasma frequency and Fermi velocity", "method": {"name": "r²SCAN", "program": "The DFT code and BoltzTraP2 26.3.1", "known_error": "In our tests on 28 metals, its plasma frequencies missed the measured ones by 13% in the median and were mostly too high, most of all in the magnets Fe and FeSn, at 1.7 and 2.6 times the measured."}, "notes": ["BoltzTraP2 interpolated the bands from 1560 irreducible k-points. The sums over the Fermi surface are at 300 K, without spin–orbit coupling. The plasma frequency is Drude's, unscreened. All electrons are taken to have one mean free path λ, which isn't calculated. Correlations that make electrons heavier are left out."], "values": {"plasma_frequency_eV": 3.88, "rms_fermi_velocity_1e5_m_per_s": 7.15, "resistivity_times_mean_free_path_1e-16_ohm_m2": 26.8, "lowest_plasma_frequency_eV": 1.41, "highest_plasma_frequency_eV": 4.65, "resistivity_times_mean_free_path_along_best_axis_1e-16_ohm_m2": 19.5, "resistivity_times_mean_free_path_along_worst_axis_1e-16_ohm_m2": 112}, "structure": {"cell": {"a": 4.447, "c": 10.932}, "sites": [["Ba", "2g", 0, 0.5, 0.242], ["Zn", "1a", 0, 0, 0], ["Zn", "1b", 0.5, 0.5, 0], ["Zn", "2g", 0, 0.5, 0.6338], ["Al", "1c", 0.5, 0.5, 0.5], ["Ge", "1d", 0, 0, 0.5], ["Ge", "2g", 0, 0.5, 0.8715]], "relaxed_in": "r²SCAN", "starting_structure": "a calculated one from the Alexandria database"}, "ground_state": {"method": "r²SCAN", "program": "dft", "energy_above_hull_meV_per_atom": 31, "magnetic_order": "none"}, "notes_on_the_results": {"notes": ["The plasma frequency is 4.65 eV in the ab plane and 1.41 along c, with a root mean square of 3.88. On their own k-mesh, these sums have 0.24 states per eV and atom at the Fermi level.", "The resistivity times λ is 19.5 × 10⁻¹⁶ Ω m² in the ab plane and 112 along c, with a harmonic mean of 26.8."]}, "run_times": {"this_property": ["r²SCAN single point with band energies (10 atoms, 196 k-points, bands at 50 k-points): 33 s on 4 vCPUs (AMD EPYC).", "r²SCAN single point with band energies, 8 runs (10 atoms, 196 k-points): from 14 s (bands at 252 k-points) to 52 s (bands at 1,560 k-points) on 16 vCPUs (AMD EPYC), summing to 3.1 min.", "BoltzTraP2, band interpolation and Boltzmann transport, 5 runs (10 atoms, 5 bands): from 5 s (50 irreducible k-points) to 25 s (1,560 irreducible k-points) on 4 vCPUs (AMD EPYC), summing to 50 s.", "Together these used 55 vCPU-minutes."]}}